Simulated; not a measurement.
{"formula": "AlO(OH)", "space_group": "Pnma", "property": "the elastic constants, and the bulk, shear and Young's moduli, in HSE06+D3", "method": {"name": "small strains in HSE06, starting from the crystal as relaxed in HSE06+D3", "program": "dft", "run_in": "HSE06+D3", "as_run": ["The DFT code strained the relaxed crystal in HSE06+D3. Its stresses are corrected for a coarse k-mesh by runs of r²SCAN+rVV10."], "in_general": "The crystal is relaxed in HSE06, with D3 dispersion if its ground state is in HSE06+D3 or has layers, chains or molecules, and strained slightly along each independent direction, in its magnetic order. Each cell's atoms are relaxed on a coarse k-mesh, and r²SCAN's change of stress on a fine one corrects for that, except in magnetic, correlated or nearly gapless insulators. The moduli are Hill's means at 0 K. The DFT code relaxes the crystal and each strained cell's atoms, and gives the stresses. Our own scripts combine them and fit the constants."}, "notes": ["The DFT code strained the relaxed crystal in HSE06+D3. Its stresses are corrected for a coarse k-mesh by runs of r²SCAN+rVV10."], "structure": {"cell": {"a": 9.34, "b": 2.821, "c": 4.354}, "sites": [["Al", "4c", 0.1435, 0.25, 0.048], ["O", "4c", 0.3025, 0.25, 0.7944], ["O", "4c", 0.4456, 0.25, 0.3024], ["H", "4c", 0.4093, 0.25, 0.0875]], "relaxed_in": "HSE06+D3", "starting_structure": "a measured one from the Crystallography Open Database"}, "values": {"bulk_modulus_in_HSE06+D3_in_GPa": 168, "shear_modulus_in_HSE06+D3_in_GPa": 128, "Young's_modulus_in_HSE06+D3_in_GPa": 307}, "notes_on_the_results": {"notes": ["Elastic constants in GPa (atoms relaxed under strains of about 1%, x along a and y in the plane of a and b): C₁₁ = 367, C₁₂ = 98.0, C₁₃ = 83.4, C₂₂ = 417, C₂₃ = 52.2, C₃₃ = 285, C₄₄ = 102, C₅₅ = 132, C₆₆ = 138.", "A polycrystal, by Hill's mean: bulk modulus 168 GPa, shear modulus 128 GPa, Young's modulus 307 GPa, Poisson's ratio 0.20.", "Held at HSE06+D3's lattice and not its own, and with its atoms relaxed, r²SCAN+rVV10 gives a bulk modulus of 175 GPa and a shear modulus of 130 GPa."]}, "run_times": {"this_calculation": ["r²SCAN+rVV10 relaxation in a fixed cell for the elastic constants, 7 runs (16 atoms, 160 k-points): from 9 s (5 steps) to 20 s (6 steps) on 16 vCPUs, summing to 96 s.", "HSE06+D3 relaxation in a fixed cell for the elastic constants, 6 runs (16 atoms, 24 k-points): from 6 s (4 steps) to 10 s (3 steps) on 16 vCPUs (AMD EPYC), summing to 45 s.", "r²SCAN+rVV10 single point for the elastic constants, 12 runs (16 atoms): from 4 s (24 k-points) to 7 s (160 k-points) on 4 vCPUs (AMD EPYC), summing to 61 s.", "Together these used 42 vCPU-minutes."]}}